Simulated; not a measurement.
{"formula": "GdZnSn2", "space_group": "P4/nmm", "property": "phonon-limited electrical resistivity", "method": {"name": "Harmonic phonons and their coupling to each spin's electrons by linear response in PBEsol, without spin–orbit coupling, and then the Boltzmann equation with the spins held in the ground state's order, whose result our own script scales to the converged plasma energies", "program": "dft", "known_error": "It leaves out magnons and disorder of the spins, and in our tests it gave 0.24 to 0.79 times the measured resistivities of seven magnets that are ordered at 300 K, and Fe's current a polarisation of 21%, against 77% measured in a film (arXiv:2412.20531), but no crystal in those tests has f electrons among its bands."}, "notes": ["The mesh of phonons stands for a supercell 11 Å wide.", "The resistivity that is given without an axis is the inverse of the conductivity's mean over directions, any mean free path is a mean too, and each plasma energy a root mean square.", "Magnons and disorder of the spins are left out. They add to the resistivity and mix the two spins' currents, the more so the nearer the ordering temperature is, which isn't calculated here. PBEsol treats the f electrons of Gd as ordinary band electrons, which is wrong where they are nearly localised.", "A magnet's phonons are interpolated plainly, with no correction from the mesh for the Fermi surface, which can put λ a fifth or more off.", "These numbers are for spins that are held in order, which can itself make directions differ. If the real crystal orders only below 300 K, or not at all, then at 300 K its current isn't polarised, and any disordered moments may scatter more than the phonons do.", "It's in PBEsol since we don't run r²SCAN's linear response on magnets.", "The remaining notes are on the crystal's structure and ground state.", "r²SCAN puts grey tin, the reference for Sn, about 0.1 eV per atom too far below white tin, the metal (against the real difference in Mehl et al., arXiv:2010.07168). So a metal's formation energy can be about 0.1 eV too high for each Sn atom, as our fit to measured intermetallics also finds, with a wide scatter. That changes its energy above the hull only where elemental Sn is a competing phase.", "r²SCAN can choose the wrong magnetic order in a metal."], "caution": "Some of these results are doubtful; see the notes after them.", "values": {"resistivity_300K_microohm_cm": 32, "principal_resistivity_300K_microohm_cm": [24, 33, 44], "current_weighted_mean_free_path_300K_nm": 5.8, "size_of_the_currents_spin_polarisation_percent": 0, "carriers_by_spin": {"each": {"plasma_energy_eV": 3.1, "states_at_fermi_level_per_eV_per_atom": 0.22, "electron_phonon_coupling_lambda": 0.51, "transport_electron_phonon_coupling": 0.53}}}, "structure": {"origin_choice": 2, "cell": {"a": 4.356, "c": 9.943}, "sites": [["Gd", "2c", 0.25, 0.25, 0.2481], ["Zn", "2a", 0.75, 0.25, 0], ["Sn", "2b", 0.75, 0.25, 0.5], ["Sn", "2c", 0.25, 0.25, 0.825]], "relaxed_in": "r²SCAN", "starting_structure": "a calculated one from the Open Quantum Materials Database"}, "ground_state": {"method": "r²SCAN", "program": "dft", "energy_above_hull_meV_per_atom": 23, "magnetic_order": "antiferromagnetic"}, "notes_on_the_results": {"notes": ["The values aren't for the structure given, but for the one to which it relaxes again in PBEsol, where its volume is 3.9% smaller and its cell's proportions change by 3%. The moments within its atoms' spheres are 2% below the ground state's.", "The two spins conduct alike along every direction, so the current isn't polarised.", "Any mean free path isn't scaled to the converged plasma energies, and its convergence wasn't checked. With an eighth of the points on the mesh for the Fermi surface, the resistivity differs by up to 8%. For any spin that carries much of the current, the full mesh's density of states is within 3% of the converged one. The phonons' own mesh wasn't refined. At q = (0, 0, 0.5), q = (0.25, 0.25, 0.5), q = (0.25, −0.25, 0), q = (0.25, −0.25, 0.5), q = (0.5, 0, 0) and q = (0.5, 0, 0.5) in the reciprocal axes of the cell that is given, where a distortion would double the magnetic cell, the phonons are merely interpolated, so an instability there could be missed."]}, "run_times": {"this_property": ["PBEsol single point (16 atoms, 24 k-points, spin-polarised): 20 s on 4 vCPUs (Intel Xeon).", "PBEsol single point (16 atoms, 240 k-points, spin-polarised): 27 s on 16 vCPUs (Intel Xeon).", "PBEsol relaxation (16 atoms, 100 k-points, spin-polarised, 6 steps): 45 s on 16 vCPUs (Intel Xeon).", "PBEsol DFPT electron–phonon coupling with its ground state and Boltzmann resistivity (16 atoms, 108 k-points, 4-point q-mesh, 2,048-point fine k- and q-mesh, spin-polarised): 2.3 h on 60 vCPUs (Intel Xeon).", "Together these used 138 vCPU-hours."]}}